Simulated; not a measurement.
{"formula": "PbSb2Po4", "space_group": "R-3m", "property": "relaxed structure and formation energy", "method": {"name": "r²SCAN+rVV10", "program": "dft", "known_error": "On layered crystals in our tests, it missed measured formation enthalpies by 0.08 eV per atom and volumes by 1.9% on average."}, "notes": ["A learned potential took the relaxation's first steps, and DFT finished it. No distortion of lower symmetry was looked for, except any that an order of spins or orbitals brings, so the crystal may be unstable against one.", "The hull is built from a list of measured and predicted phases of these elements, in the same method. Most of those were relaxed by a learned potential and then loosely by DFT, which in a few left the potential's cell as it was.", "Without spin–orbit coupling, which lowers free atoms of Tl, Pb, Bi and Po, the cohesive energy is too high.", "The density takes Po's mass number as 209.", "A label such as Po1 counts that element's sites, in the structure's order.", "Our list of phases has no other structure of this formula, so none was compared.", "Nearly all the compounds of Po from which the hull is built are copies of like elements' compounds, so a missing competing phase is likelier than usual.", "Polonium has no stable isotope, so this crystal is radioactive."], "caution": "Some of these results are doubtful; see the notes after them.", "values": {"formation_energy_eV_per_atom": -0.115, "energy_above_hull_meV_per_atom": 7, "cohesive_energy_eV_per_atom": 2.75, "band_gap_eV": 0.0, "states_at_fermi_level_per_eV_per_atom": 0.003, "unenhanced_sommerfeld_coefficient_mJ_per_K2_per_mol_of_atoms": 0.006, "density_g_per_cm3": 8.7, "volume_Å3_per_atom": 35.1, "magnetic_order": "none", "formation_energy_with_spin_orbit_eV_per_atom": -0.046, "band_gap_with_spin_orbit_eV": 0.0, "states_at_fermi_level_with_spin_orbit_per_eV_per_atom": 0.014, "dimensions_of_bonding": 2, "is_polar": false, "nearest_neighbours_Å": {"Sb–Po": 3.1, "Pb–Po": 3.28}, "neighbours": {"Pb": "6 Po at 3.28 Å [octahedron, angles 86 to 94°]", "Sb": "6 Po (3 at 3.10 and 3 at 3.26 Å) [octahedron]", "Po1": "3 Sb at 3.10 Å", "Po2": "3 Sb at 3.26 Å and 3 Pb at 3.28 Å"}, "shortest_distances_of_other_pairs_Å": {"Po–Po": 3.74}, "lowest_mixture_of_other_formulas": [{"formula": "PbSb6Po10", "space_group": "R-3m", "share_of_atoms": 0.809, "formation_energy_eV_per_atom": -0.072, "structure_is_by_analogy": true}, {"formula": "PbPo", "space_group": "Fm-3m", "share_of_atoms": 0.191, "formation_energy_eV_per_atom": -0.334}], "energy_above_that_mixture_meV_per_atom": 7}, "structure": {"cell": {"a": 4.477, "c": 42.459}, "sites": [["Pb", "3a", 0, 0, 0], ["Sb", "6c", 0, 0, 0.4278], ["Po", "6c", 0, 0, 0.1348], ["Po", "6c", 0, 0, 0.2858]], "relaxed_in": "r²SCAN+rVV10", "before_relaxation": {"source": "a guess, made by putting other elements into another crystal's structure, with its cell estimated from like compounds, by learned potentials and a fit to DFT's volumes", "space_group": "R-3m", "cell": {"a": 4.441, "c": 43.718}, "sites": [["Pb", "3a", 0, 0, 0], ["Sb", "6c", 0, 0, 0.429], ["Po", "6c", 0, 0, 0.136], ["Po", "6c", 0, 0, 0.2853]]}}, "notes_on_the_results": {"notes": ["Its filled and empty bands overlap or come close between the points of the k-mesh that was tried first. So its energy is from a series of denser meshes, the last two of which agree within 1 meV per atom.", "The values with spin–orbit coupling rest on a further run, with no atom moved. All the others leave it out. In our tests on four compounds of Pb, formation energies lay 0.12 eV per atom below measured enthalpies on average without the coupling, and 0.03 below with it. The coupling's change in the states at the Fermi level is only rough, above all near a band's edge, since its tetrahedra aren't corrected for the bands' curvature. The states vary steeply with energy near the Fermi level, so their average can be far from the density at that level itself.", "The states at the Fermi level are averaged over about 0.1 eV. The mesh of k-points doesn't resolve so few, so they and the Sommerfeld coefficient are only rough.", "The strongest bonds, judged by their lengths, form layers, and the shortest contact between those is Po–Po at 3.74 Å.", "The formation energy is relative to fcc Pb, rhombohedral Sb and simple cubic Po.", "The relaxed crystal is itself among the listed phases, one built by analogy with a form of PbSb₂Te₄.", "No moments survive from a start with parallel spins.", "Any gap is under 0.05 eV, as the valence and conduction bands touch or nearly do. They are at most 0.02 eV apart.", "With spin–orbit coupling it has no gap, as the valence and conduction bands overlap by at least 0.09 eV.", "Its bands, in r²SCAN+rVV10, touch or overlap only slightly, and that functional can close a real gap."]}, "run_times": {"relaxation_and_ground_state": ["The learned potential PET-MAD, first guess at the structure, which DFT may not use (7 atoms): 12 s on 4 vCPUs (AMD EPYC).", "r²SCAN+rVV10 single point, 3 runs (7 atoms): from 58 s (49 k-points, spin-polarised) to 2.8 min (3,456 k-points) on 4 vCPUs (Intel Xeon), summing to 5.1 min.", "r²SCAN+rVV10 relaxation, 2 runs (7 atoms): 5.8 min (100 k-points, 15 steps) and 6.5 min (432 k-points, 12 steps) on 4 vCPUs (Intel Xeon).", "r²SCAN+rVV10 relaxation, 3 runs (7 atoms): from 2.1 min (3,456 k-points, 2 steps) to 7.5 min (3,456 k-points, 9 steps) on 16 vCPUs (Intel Xeon), summing to 12 min.", "r²SCAN+rVV10 single point with band energies, 10 runs (7 atoms): from 25 s (196 k-points, bands at 16 k-points) to 2.3 min (196 k-points, bands at 339 k-points) on 4 vCPUs (Intel Xeon), summing to 8.9 min.", "r²SCAN+rVV10 single point with band energies (7 atoms, 98 k-points, bands at 341 k-points): 29 s on 16 vCPUs (Intel Xeon).", "r²SCAN+rVV10 single point with density of states (7 atoms, 100 k-points, 800-point k-mesh for the density of states): 65 s on 4 vCPUs (Intel Xeon).", "r²SCAN+rVV10+SOC single point with density of states (7 atoms, 100 k-points, 800-point k-mesh for the density of states): 9.9 min on 4 vCPUs (Intel Xeon).", "r²SCAN+rVV10+SOC single point with band energies (7 atoms, 100 k-points, bands at 10 k-points): 2.2 min on 4 vCPUs (Intel Xeon).", "Together these used 5.9 vCPU-hours."]}}